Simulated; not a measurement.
{"formula": "LaAg", "space_group": "Pm-3m", "property": "relaxed structure and ground state", "method": {"name": "vdW-DF-cx", "program": "VASP 6.6.1", "in_general": "The crystal is relaxed with density functional theory in VASP, a plane-wave PAW code, using vdW-DF-cx, a nonlocal van der Waals functional, with spin. DFT starts from a learned potential's guess (PET-MAD or PET-OMat) where that lies near the starting structure, and from the starting structure too where the guess goes far. A few collinear magnetic orders are tried wherever a moment survives, and the relaxation keeps the starting symmetry unless such an order lowers it. All this is at 0 K, for perfectly ordered crystals, without zero-point energy, spin–orbit coupling or a Hubbard U. VASP gives the energies, forces and stresses, and our own optimiser moves the atoms and the cell, with the stress corrected for the finite cutoff."}, "structure": {"cell": {"a": 3.757}, "sites": [["La", "1a", 0, 0, 0], ["Ag", "1b", 0.5, 0.5, 0.5]], "relaxed_in": "vdW-DF-cx", "starting_structure": "a calculated one from the Materials Project", "before_relaxation": {"space_group": "Pm-3m", "cell": {"a": 3.811}, "sites": [["La", "1a", 0, 0, 0], ["Ag", "1b", 0.5, 0.5, 0.5]]}}, "values": {"volume_Å3_per_atom": 26.51, "density_g_per_cm3": 7.73, "formation_energy_eV_per_atom": -0.245, "band_gap_eV": 0.0, "magnetic_order": "none"}, "notes_on_the_results": {"notes": ["Relaxed LaAg: space group Pm-3m, 2 atoms in the primitive cell, 26.51 Å³ per atom, 7.73 g/cm³", "Neighbours: La has 8 Ag at 3.25 Å and 6 La at 3.76 Å. Ag has 8 La at 3.25 Å and 6 Ag at 3.76 Å.", "Formation energy: −0.245 eV per atom, from double hcp La (space group P6_3/mmc) and fcc Ag (space group Fm-3m).", "Magnetism: no moments. No lower state came from starting with parallel spins.", "Band gap (vdW-DF-cx): none, so it is a metal. The density of states at the Fermi level, averaged over about 0.1 eV, is 1.00 per eV per atom."]}, "run_times": {"this_calculation": ["The learned potential PET-MAD, first guess at the structure, which DFT may not use (2 atoms): 10 s on 4 vCPUs (AMD EPYC).", "VASP, vdW-DF-cx single point, 3 runs (2 atoms, light settings): from 15 s (686 k-points) to 23 s (686 k-points, spin-polarised) on 16 vCPUs, summing to 55 s.", "The learned potential PET-OMat, finite-difference Hessian to precondition DFT's relaxation, 2 runs (2 atoms): 9 to 10 s each on 4 vCPUs (Intel Xeon).", "VASP, vdW-DF-cx relaxation, 2 runs (2 atoms, 3 steps): 60 s (864 k-points) and 71 s (2,048 k-points) on 16 vCPUs.", "VASP, vdW-DF-cx single point with band energies (2 atoms, 864 k-points, bands at 85 k-points): 32 s on 16 vCPUs (AMD EPYC).", "Together these used 60 vCPU-minutes."]}}